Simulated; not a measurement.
{"formula": "NaPaBrCl4", "space_group": "C2/m", "property": "magnetic ground state among collinear orders", "method": {"name": "r²SCAN+rVV10", "program": "dft", "known_error": "On compounds of Ce, Yb and the actinides in our tests, it told rightly whether a magnet has a net moment or is an antiferromagnet in 29 of 41, and gave moments to 30 of 43 that have no magnetic order. Its competing phases and elements may have used any of our builds. Put on one zero, their energies agreed within 0.13 meV per atom in nine of ten, but about one magnetic run in fifty ended in another state."}, "notes": ["The moments are spins alone, and a site's is that within a sphere whose radius is about 0.4 of its atom's shortest bond.", "The values with spin–orbit coupling rest on a further run, with no atom moved and the spins started along c. All the others leave it out.", "Few compounds of Pa have been made, so a missing competing phase is likelier than usual.", "A partly filled 5f shell has several states in r²SCAN, and a calculation can end in one that is up to 0.1 eV per atom above the lowest, with another gap and another ranking of the magnetic orders.", "The moments on protactinium are the spins alone, without the orbital moment, which opposes the spin and is usually as large or larger. The real moments on protactinium, and their order, may be quite different, or they may vanish.", "r²SCAN puts the filled 5f levels of protactinium too high and the empty ones too low, so the real gap may be much wider than r²SCAN's, as it was by 1.5 to 2 eV in our tests of three dioxides.", "With spin–orbit coupling a gap in r²SCAN+rVV10 is usually too narrow, so it needn't be nearer the real one than the gap without."], "caution": "Some of these results are doubtful; see the notes after them.", "values": {"magnetic_order": "antiferromagnetic", "kind_of_order_is_decided_in_this_method": false, "net_moment_μB_per_formula_unit": 0.0, "site_moments_μB": {"Pa": [0.92, -0.92]}, "with_spin_orbit": {"sizes_of_spin_moments_μB": {"Pa": 0.85}}, "without_it_on_the_same_k_points": {"sizes_of_spin_moments_μB": {"Pa": 0.92}}, "list_of_orders": [{"order": "spins opposed in all of the Pa–Pa pairs at 4.39 Å, half at 6.54 Å, half at 6.90 Å and none at 7.38 Å", "energy_meV_per_magnetic_atom": -0.5}, {"order": "spins opposed in all of the Pa–Pa pairs at 4.39 Å, half at 6.54 Å, half at 6.90 Å and all at 7.38 Å", "energy_meV_per_magnetic_atom": -0.4}, {"order": "spins opposed in all of the Pa–Pa pairs at 4.39 Å, none at 6.54 Å, all at 6.90 Å and none at 7.38 Å", "energy_meV_per_magnetic_atom": -0.4}, {"order": "spins opposed in all of the Pa–Pa pairs at 4.39 Å, none at 6.54 Å, none at 6.90 Å and all at 7.38 Å", "energy_meV_per_magnetic_atom": -0.4}, {"order": "the ground state's order (spins opposed in all of the Pa–Pa pairs at 4.39 Å, all at 6.54 Å, all at 6.90 Å and all at 7.38 Å)", "energy_meV_per_magnetic_atom": -0.4}, {"order": "parallel spins", "energy_meV_per_magnetic_atom": 0}]}, "structure": {"cell": {"a": 12.119, "b": 8.846, "c": 9.034, "beta": 106.12}, "sites": [["Na", "4i", 0.118, 0, 0.3803], ["Pa", "4i", 0.3473, 0, 0.801], ["Br", "4i", 0.4046, 0, 0.1352], ["Cl", "4i", 0.1189, 0, 0.6947], ["Cl", "4i", 0.3512, 0, 0.5157], ["Cl", "8j", 0.1449, 0.2072, 0.1734]], "relaxed_in": "r²SCAN+rVV10", "starting_structure": "a calculated one from the Alexandria database"}, "ground_state": {"method": "r²SCAN+rVV10", "program": "dft", "energy_above_hull_meV_per_atom": 78}, "notes_on_the_results": {"notes": ["By their coarse meshes of k-points, the list's energies can be several meV off.", "The lowest orders that were compared lie within 1 meV per magnetic atom of each other, so in this method the crystal would order only below about 10 K, if at all, unless other pairs of spins couple more strongly.", "The crystal's relaxation moved far from the starting structure.", "The magnetic order is undecided, since the lowest states are too close to rank with confidence. One of them has a net moment of 1.0 μB per formula unit, and the values are for another. Spins are opposed in all of the Pa–Pa pairs at 4.39 Å. The spins form alternating (001) layers, 3.5 to 5.2 Å apart.", "This is the lowest state found from 18 collinear starts. The list's distances and energies, per Pa, are from rougher runs with fewer k-points, on the structure relaxed from parallel spins. With the full k-points, and relaxed only where that promised a gain, this state lies 0.4 meV per Pa below parallel spins. Relaxing this order promised next to no gain, so its structure is the one to which the parallel start relaxed. The order that is lowest in the list has no final run to set against this one, so the pattern of the opposed spins is in doubt. The gap depends on the order: in r²SCAN+rVV10 and on the same k-points, another state, with a net moment of 1.0 μB per formula unit, has a gap that is 0.20 eV narrower. The list leaves out further states, from −0.4 up."]}}